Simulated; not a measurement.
{"formula": "YScTeSe", "space_group": "R3m", "property": "electric field gradients and quadrupole couplings", "method": {"name": "r²SCAN", "program": "dft", "known_error": "In our tests on 74 crystals, 83 quadrupole couplings of various elements lay typically 10% from the measured ones, and within 25% four times in five, though small ones can be far off."}, "notes": ["The gradients are for atoms at rest. Vzz is the tensor's principal value of largest size. A coupling is the size of eQVzz/h, for the isotope's tabulated quadrupole moment Q (Stone, IAEA, INDC(NDS)-0833, 2021).", "Spin–orbit coupling is left out, which can move the gradients at and beside Te. In our tests it moved some heavy elements' by next to nothing, and Bi's in Bi₂Se₃ by over half."], "caution": "Some of these results are doubtful; see the notes after them.", "values": {"sites": {"Y": {"Vzz_1e21_V_per_m2": -0.39, "asymmetry": 0.0}, "Sc": {"Vzz_1e21_V_per_m2": -0.19, "asymmetry": 0.0, "Vzz_axis": "along c", "isotope": "45Sc", "quadrupole_coupling_size_MHz": 1.01, "highest_NQR_line_MHz": 0.216}, "Te": {"Vzz_1e21_V_per_m2": 5.74, "asymmetry": 0.0}, "Se": {"Vzz_1e21_V_per_m2": -1.86, "asymmetry": 0.0}}}, "structure": {"cell": {"a": 3.999, "c": 21.386}, "sites": [["Y", "3a", 0, 0, 0], ["Sc", "3a", 0, 0, 0.1879], ["Te", "3a", 0, 0, 0.4298], ["Se", "3a", 0, 0, 0.5913]], "relaxed_in": "r²SCAN", "starting_structure": "a calculated one from the Alexandria database"}, "ground_state": {"method": "r²SCAN", "program": "dft", "energy_above_hull_meV_per_atom": 60, "magnetic_order": "none"}, "notes_on_the_results": {"notes": ["At Y, Te and Se, a coarser mesh of k-points may change the gradient by up to a quarter, or by 0.04 × 10²¹ V/m² where it is small."]}, "run_times": {"this_property": ["r²SCAN single point with electric field gradients, 2 runs (4 atoms): 18 s (4,624 k-points) and 30 s (10,976 k-points) on 16 vCPUs (AMD EPYC)."]}}